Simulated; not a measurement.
{"formula": "Ca2NiPd2", "space_group": "Immm", "property": "Bader charges", "method": {"name": "r²SCAN, with Bader's analysis of the density", "program": "our DFT code", "known_error": "In our tests on over 100 crystals, our DFT code's and VASP's mean charges of an element differed by 0.01 e in the median, and by about 0.3 e at most, in perchlorates, where our DFT code's match a calculation with all the electrons."}, "notes": ["A Bader charge is not an oxidation state: in a salt it's usually smaller, and in an alloy it also counts how the atoms share the space.", "Our own script averages the atoms' charges, and gives any maximum of the density on a bond between two like atoms of a non-metal or metalloid to those atoms.", "Electrons between the atoms, as in an electride, count as an atom's unless the density has a maximum there."], "structure": {"cell": {"a": 4.241, "b": 5.472, "c": 8.637}, "sites": [["Ca", "4i", 0, 0, 0.3019], ["Ni", "2b", 0, 0.5, 0.5], ["Pd", "4g", 0, 0.2506, 0]], "relaxed_in": "r²SCAN", "starting_structure": "a calculated one from the Alexandria database"}, "values": {"mean_charges_e": {"Ca": 1.35, "Ni": -0.47, "Pd": -1.11}, "mean_basin_volumes_Å3": {"Ca": 14.1, "Ni": 20.5, "Pd": 25.7}}, "ground_state": {"method": "r²SCAN", "program": "our DFT code", "energy_above_hull_meV_per_atom": 40, "magnetic_order": "none"}, "run_times": {"this_property": ["Our DFT code, r²SCAN single point with Bader charges (5 atoms, 864 k-points): 18 s on 4 vCPUs (AMD EPYC)."]}}